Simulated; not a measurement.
{"formula": "GeO2", "space_group": "R32", "property": "orbital make-up of the electronic states", "method": {"name": "r²SCAN, with Löwdin's projections of the states", "program": "our DFT code", "known_error": "In our tests on 61 crystals, our DFT code and VASP agreed within 0.05 eV on a centre and 1 point on a share nine times in ten, but another choice of orbitals often changes a share by 10 to 60% of itself, and typically moves a centre by 0.1 eV, or by 0.3 for an early metal's d and 0.7 for a metal's p."}, "notes": ["Our DFT code projects the states on free atoms' orbitals, made orthogonal by Löwdin's method, and our own script averages over energy, so counts and shares are approximate.", "A shell's centre is the mean energy of the middle 80% of its filled states, over all its element's atoms, and its marks are the means around their 10% and 90% points. Its count includes its share of the bonds, so a formally empty shell has one too.", "What a shell has below the lowest energy that is counted, as in the 2s bands of N, O and F, is left out, so its count can be short.", "Energies are from the valence-band top, and states are counted down to −12 eV, or −17 for Ge 4s. A shell may have gaps between its marks, so its centre is a mean and needn't be a level. Weight in a distant band can pull a mark far out, and the centre too.", "The shares of the highest filled and the lowest empty state are means over any states that are degenerate with them. Those within 0.3 eV can differ, since a flatter band nearby can outweigh that state.", "The rest of the states lies in shells that aren't named, such as most elements' outer s, or in no orbital, as between the atoms.", "The remaining notes are on the crystal's structure and ground state.", "The gap in r²SCAN is typically 20 to 30% too narrow, by our tests."], "values": {"filled_shells": {"Ge 4s": {"electrons_per_atom": 0.5, "centre_eV": -7.42, "lower_mark_eV": -8.8, "upper_mark_eV": -4.7}, "Ge 4p": {"electrons_per_atom": 0.9, "centre_eV": -3.88, "lower_mark_eV": -6.0, "upper_mark_eV": -1.6}, "O 2p": {"electrons_per_atom": 5.0, "centre_eV": -2.02, "lower_mark_eV": -6.0, "upper_mark_eV": -0.4}}, "shares_within_0.3_eV_of_the_valence_band_top_percent": {"O 2p": 98, "Ge 4p": 1, "the rest": 1}, "shares_within_0.3_eV_of_the_conduction_band_bottom_percent": {"Ge 4s": 58, "O 2p": 16, "Ge 4p": 3, "the rest": 23}, "shares_of_the_highest_filled_state_percent": {"O 2p": 99, "the rest": 1}, "shares_of_the_lowest_empty_state_percent": {"Ge 4s": 61, "O 2p": 14, "Ge 4p": 1, "the rest": 24}}, "structure": {"cell": {"a": 8.405, "c": 8.317}, "sites": [["Ge", "9d", 0.2163, 0, 0], ["O", "9d", 0.8017, 0, 0], ["O", "9e", 0.3212, 0, 0.5]], "relaxed_in": "r²SCAN", "starting_structure": "a calculated one from the Alexandria database"}, "ground_state": {"method": "r²SCAN", "program": "our DFT code", "energy_above_hull_meV_per_atom": 118, "magnetic_order": "none"}, "notes_on_the_results": {"notes": ["The remaining notes are on the crystal's structure and ground state.", "The crystal lies 118 meV per atom above another structure of this formula, one from the Materials Project in space group P4_2/mnm."]}, "run_times": {"this_property": ["Our DFT code, r²SCAN single point with density of states (9 atoms, 5×5×5 k-mesh, 10×10×10 k-mesh for the density of states): 12 s on 16 vCPUs (AMD EPYC)."]}}